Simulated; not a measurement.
{"formula": "AsTeSe3", "space_group": "P2_1/m", "property": "plasma frequency and Fermi velocity", "method": {"name": "r²SCAN+rVV10", "program": "The DFT code and BoltzTraP2 26.3.1", "known_error": "In our tests on 28 metals, its plasma frequencies missed the measured ones by 13% in the median and were mostly too high, most of all in the magnets Fe and FeSn, at 1.7 and 2.6 times the measured."}, "notes": ["BoltzTraP2 interpolated the bands from 574 irreducible k-points. The sums over the Fermi surface are at 300 K, without spin–orbit coupling. The plasma frequency is Drude's, unscreened. All electrons are taken to have one mean free path λ, which isn't calculated. Correlations that make electrons heavier are left out."], "values": {"plasma_frequency_eV": 2.13, "rms_fermi_velocity_1e5_m_per_s": 4.89, "resistivity_times_mean_free_path_1e-16_ohm_m2": 57.2, "lowest_plasma_frequency_eV": 0.67, "highest_plasma_frequency_eV": 2.83, "resistivity_times_mean_free_path_along_best_axis_1e-16_ohm_m2": 38.6, "resistivity_times_mean_free_path_along_worst_axis_1e-16_ohm_m2": 567}, "structure": {"cell": {"a": 7.44, "b": 3.771, "c": 9.359, "beta": 90.07}, "sites": [["As", "2e", 0.0548, 0.25, 0.1927], ["Te", "2e", 0.4418, 0.25, 0.8095], ["Se", "2e", 0.0387, 0.25, 0.648], ["Se", "2e", 0.3959, 0.25, 0.3438], ["Se", "2e", 0.7775, 0.25, 0.0265]], "relaxed_in": "r²SCAN+rVV10", "starting_structure": "a calculated one from the Alexandria database"}, "ground_state": {"method": "r²SCAN+rVV10", "program": "dft", "energy_above_hull_meV_per_atom": 87, "magnetic_order": "none"}, "notes_on_the_results": {"notes": ["The plasma frequency is 2.83 eV at 3° from the normal to the bc plane, 2.27 along b and 0.67 at 3° from c, with a root mean square of 2.13. On their own k-mesh, these sums have 0.19 states per eV and atom at the Fermi level.", "The resistivity times λ is 38.6 × 10⁻¹⁶ Ω m² along b, 40.3 along a and 567 along c, with a harmonic mean of 57.2."]}, "run_times": {"this_property": ["r²SCAN+rVV10 single point with band energies, 5 runs (10 atoms, 168 k-points): from 11 s (bands at 84 k-points) to 26 s (bands at 574 k-points) on 16 vCPUs (AMD EPYC), summing to 89 s.", "BoltzTraP2, band interpolation and Boltzmann transport, 3 runs (10 atoms, 4 bands): from 2 s (84 irreducible k-points) to 3 s (217 irreducible k-points) on 4 vCPUs (AMD EPYC), summing to 7 s.", "Together these used 24 vCPU-minutes."]}}